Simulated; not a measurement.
{"formula": "KMnPu2Se4", "space_group": "Cmcm", "property": "magnetic ground state among collinear orders", "method": {"name": "r²SCAN+rVV10", "program": "dft", "known_error": "On compounds of Ce, Yb and the actinides in our tests, it told rightly whether a magnet has a net moment or is an antiferromagnet in 29 of 41, and gave moments to 30 of 43 that have no magnetic order."}, "notes": ["The moments are spins alone, and a site's is that within a sphere whose radius is about 0.4 of its atom's shortest bond.", "A label such as Se1 counts that element's sites, in the structure's order.", "The values with spin–orbit coupling rest on a further run, with no atom moved and the spins started along c. All the others leave it out. A small change in an actinide's spin doesn't show that the coupling matters little.", "The polarisation is averaged over about 0.1 eV.", "A partly filled 5f shell has several states in r²SCAN, and a calculation can end in one that is up to 0.1 eV per atom above the lowest, with another gap and another ranking of the magnetic orders. In our tests, r²SCAN's volumes for metals with moments on plutonium ran from 6% too small to 10% too large.", "The moments on plutonium are the spins alone, without the orbital moment, which opposes the spin and is usually as large or larger. The real moments on plutonium, and their order, may be quite different, and in many such metals they vanish. With five 5f electrons plutonium's real moment is about 1 μB at most, and with six it is zero, so a larger spin here doesn't mean a larger real moment.", "The fillings of the 5f orbitals in these states weren't compared, so some of the difference between them may not be a coupling of the spins.", "Without a U, r²SCAN+rVV10 can turn an insulating sulfide or selenide with moments into a metal, as r²SCAN did GaV₄S₈ in our tests, though most such metals had no gap in HSE06 either.", "r²SCAN+rVV10 can give a metal moments that are too large, or that the real one lacks, and can choose the wrong order."], "caution": "Some of these results are doubtful; see the notes after them.", "structure": {"cell": {"a": 4.219, "b": 14.333, "c": 14.589}, "sites": [["K", "4c", 0, 0.112, 0.25], ["Mn", "4c", 0, 0.84, 0.25], ["Pu", "8f", 0, 0.3685, 0.0562], ["Se", "4a", 0, 0, 0], ["Se", "4c", 0, 0.4377, 0.25], ["Se", "8f", 0, 0.2639, 0.6143]], "relaxed_in": "r²SCAN+rVV10", "starting_structure": "a calculated one from the Alexandria database"}, "values": {"magnetic_order": "ferrimagnetic", "kind_of_order_is_decided_in_this_method": true, "net_moment_μB_per_formula_unit": 6.0, "magnetisation_T": 0.32, "site_moments_μB": {"Mn": -4.08, "Pu": 5.0, "Se1": -0.1, "Se2": -0.06, "Se3": -0.08}, "spin_polarisation_at_fermi_level_percent": 100, "whole_band_gap_of_the_insulating_spin_eV": 2.14, "with_spin_orbit": {"sizes_of_spin_moments_μB": {"Mn": 4.05, "Pu": 4.78}, "net_spin_moment_μB_per_formula_unit": 5.69}, "without_it_on_the_same_k_points": {"sizes_of_spin_moments_μB": {"Mn": 4.08, "Pu": 5.0}, "net_spin_moment_μB_per_formula_unit": 6.0}, "list_of_orders": [{"order": "the ground state's order (spins opposed in all of the Mn–Pu pairs at 3.62 Å, none of the Pu–Pu pairs at 4.08 Å, none at 4.35 Å, all of the Mn–Pu pairs at 5.41 Å and none of the Pu–Pu pairs at 5.89 Å)", "energy_meV_per_magnetic_atom": -72}, {"order": "spins opposed in half of the Mn–Pu pairs at 3.62 Å, none of the Pu–Pu pairs at 4.08 Å, half at 4.35 Å, all of the Mn–Pu pairs at 5.41 Å and all of the Pu–Pu pairs at 5.89 Å", "energy_meV_per_magnetic_atom": -56}, {"order": "spins opposed in all of the Mn–Pu pairs at 3.62 Å, none of the Pu–Pu pairs at 4.08 Å, all at 4.35 Å, none of the Mn–Pu pairs at 5.41 Å and none of the Pu–Pu pairs at 5.89 Å", "energy_meV_per_magnetic_atom": -56}, {"order": "parallel spins", "energy_meV_per_magnetic_atom": 0}]}, "ground_state": {"method": "r²SCAN+rVV10", "program": "dft", "energy_above_hull_meV_per_atom": 41}, "notes_on_the_results": {"notes": ["By their coarse meshes of k-points, the list's energies can be several meV off.", "Spins are opposed in all of the Mn–Pu pairs at 3.55 Å and in none of the Pu–Pu pairs at 4.11 Å. The pairs that Se bridges at over 140° are Mn–Se–Pu at 5.38 Å (174°), all opposed; and Pu–Se–Pu at 5.65 Å (141°) and 5.89 Å (180°), all parallel.", "This is the lowest state found from 20 collinear starts. The list's distances and energies, per Mn or Pu atom, are from rougher runs with fewer k-points, on the structure relaxed from parallel spins. With the two compared states relaxed and with the full k-points, this state lies 80 meV per Mn or Pu atom below parallel spins. The list leaves out further states, from −52 up.", "It is a half-metal, with its gap in the minority spin. DFT can miss strong correlation in the 5f bands of plutonium, so the real states at the Fermi level may be quite different."]}}